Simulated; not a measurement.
{"step": "CH2CC* → CH2C* + C*", "face": "Ru(0001)", "about": "Part of a network of reactions for the thermal atomic layer deposition of Ru on itself. The slab was cut from the crystal at rev-vdW-DF2's lattice (a = 2.711, c = 4.276 Å), and is 6.4 Å thick, with its lowest 50% of atoms held. In rev-vdW-DF2's tests of this slab with Cl, CO and an adatom, a finer k-mesh than the energies' moved an energy of adsorption by up to 0.01 eV (0.5%), a wider cell (where the site was the same) by 0.01 eV (0.6%), and more held layers by 0.07 eV (3.3%), where the percentages are of those energies' mean size.", "method": "Plane-wave PAW DFT in our DFT code. rev-vdW-DF2 made the structures and vibrations, from starts that learned potentials proposed, and r²SCAN+rVV10, optB88-vdW and RPBE are single points on those structures. optB88-vdW is close kin to rev-vdW-DF2, so their agreement shows little, and RPBE has no dispersion, so it binds large fragments too weakly. A star marks what is adsorbed. Each fragment is alone in its cell on a clean face, where a film that grows is crowded and rough. Energies are electronic, with no zero-point energy unless they say so. The slab is Ru64, with its lowest 32 atoms held, in a cell of 1.02 nm² by 22.5 Å, with a dipole correction. Its k-mesh is 2×2 shifted for structures and 3×3 shifted for energies, which are extrapolated from a Gaussian smearing of 0.2 eV. Each energy had a search for lower electronic states. rev-vdW-DF2's also tested for a magnet, and the other methods have spin only where it found one. Wavenumbers are with the slab held still, so by the reduced mass the stretch of a bond to one of its atoms is too low, by up to about half where that atom is much the lighter. Reactants and products are each at their lowest found, and apart, from runs that aren't among those timed here. Atoms count as bonded within 1.22 times the sum of their covalent radii plus 0.1 Å, and hollows of different stacking aren't told apart.", "search": "The learned potential PET-MAD began 18 scans and 40 guesses with the bonds half made, and refined the lowest, which it also tried at 24 other places. DFT tried 2 of the lowest paths, and a lower one may exist. Moves between sites and conformers are taken to be faster than the step. One calculator jumped between all these structures, which is the likely cause of any warning on its trajectory's energy.", "known_errors": ["Against 15 barriers of small molecules on Ru, Rh, Ir and NiAl, derived from measurements (three are those of functionals that match molecular beams, one of them RPBE), the mean absolute error was 0.41 eV (46% of the mean size) in rev-vdW-DF2, 0.50 (55%) in r²SCAN+rVV10, 0.35 (39%) in optB88-vdW and 0.16 (18%) in RPBE. On average rev-vdW-DF2 put the 7 from the gas 0.56 eV (77%) too low, the 5 splittings on the surface 0.29 eV (31%) too low and the 3 recombinations 0.28 eV (22%) too high. In rev-vdW-DF2, 29 differences between them of over 0.2 eV (0.87 on average) were 58% off, and 86% had the right sign. So rev-vdW-DF2 missed our pass mark (0.2 eV and 25%, with differences under 50% off and 85% right in sign). RPBE met it. Trends between faces are barely tested. No measured case had a halogen, a precursor or a large ligand, or was on Mo or a silicide.", "A random 162 steps were searched again on PET-MAD alone, about three times as hard and from another seed. In rev-vdW-DF2 its top was over 0.1 eV lower (about 14% of a typical barrier) in 24, and that much higher in 11. Only 10 of the lower ones were converged saddles that lead to the products, and those were at most 0.5 eV lower.", "As a test of the program alone, VASP made r²SCAN+rVV10 single points on the same structures for 1099 steps of smaller fragments without spin. Its barriers differed from our DFT code's by a mean 0.004 eV (0.6% of their mean size), and by at most 0.03."], "outcome": "The top is a saddle that was converged on DFT's forces, with a negative curvature along its mode. DFT relaxations from its two sides gave the structures before and after it. Those could stop at 0.05 eV/Å, so either may be a shelf and no true minimum.", "top_above_the_reactants_eV": {"rev-vdW-DF2": 1.02, "r²SCAN+rVV10": 1.01, "optB88-vdW": 1.03, "RPBE": 1.03, "range": "0.02 eV, 2% of their mean size (0.02 eV without RPBE)"}, "reaction_energy_eV": {"rev-vdW-DF2": -0.57, "r²SCAN+rVV10": -0.69, "optB88-vdW": -0.57, "RPBE": -0.53, "range": "0.16 eV, 27% of their mean size (0.12 eV without RPBE)", "signs": "agree"}, "rates": {"about": "By transition-state theory, at kT/h over the highest in free energy of the top and the two sides, with no tunnelling, diffusion or count of equivalent paths. Where two fragments meet, a constant is per site, and is to be multiplied by both coverages. The adsorbate's atoms vibrate harmonically on a rigid slab, with imaginary modes and those under 50 cm⁻¹ raised to that, which understates the entropy of what is loosely bound.", "°C": [200, 300, 400], "forward": {"rev-vdW-DF2_zero_point_change_to_the_top_eV": -0.04, "rev-vdW-DF2_prefactor_over_the_top_at_300_°C_per_s": "4.6e+12", "log10_rate_constant_per_s": {"rev-vdW-DF2": [2.3, 4.1, 5.4], "r²SCAN+rVV10": [2.3, 4.1, 5.4], "optB88-vdW": [2.1, 4.0, 5.3], "RPBE": [2.1, 4.0, 5.3], "range": [0.2, 0.1, 0.1], "range_without_RPBE": [0.2, 0.1, 0.1]}}, "backward": {"rev-vdW-DF2_zero_point_change_to_the_top_eV": -0.04, "rev-vdW-DF2_prefactor_over_the_top_at_300_°C_per_s": "1.2e+13", "log10_rate_constant_per_s": {"rev-vdW-DF2": [-3.5, -0.6, 1.5], "r²SCAN+rVV10": [-4.7, -1.6, 0.7], "optB88-vdW": [-3.6, -0.7, 1.4], "RPBE": [-3.2, -0.3, 1.7], "range": [1.5, 1.3, 1.0], "range_without_RPBE": [1.2, 1.0, 0.8]}}}, "in_rev-vdW-DF2": {"apart": {"CH2CC*": "C to 3 Ru (×2); C to 1 Ru", "C*": "C to 3 Ru", "CH2C*": "C to 3 Ru; C to 1 Ru"}, "along_the_path": {"before": {"eV_against_the_top_on_the_structures_mesh": -1.05, "parting_C1–C2_Å": 1.37, "bonded": "C to 3 Ru (×2); C to 1 Ru"}, "top": {"eV_against_the_top_on_the_structures_mesh": 0.0, "parting_C1–C2_Å": 2.02, "bonded": "C to 3 Ru; C to 2 Ru; C to 1 Ru"}, "after": {"eV_against_the_top_on_the_structures_mesh": -1.4, "parting_C1–C2_Å": 2.93, "bonded": "C to 3 Ru (×2); C to 1 Ru"}}, "at_the_top": {"bonds_to_the_slab_Å": {"C1–Ru(s)": [1.92, 1.93, 2.04], "C2–Ru(s)": [1.93, 2.05], "C3–Ru(s)": [2.3]}, "own_bonds_Å": {"C2–C3": 1.39, "C3–H4": 1.09, "C3–H5": 1.09}, "bader_charge_e": -0.88, "bader_charges_e": {"C1": -0.57, "C2": -0.37, "C3": -0.07, "H4": 0.07, "H5": 0.07}, "work_function_eV": {"clean": 5.3, "with_it": 5.01}, "d_band_centre_of_the_bonded_atoms_when_clean_eV": -1.46, "largest_move_of_a_slab_atom_Å": 0.13, "wavenumbers_cm-1": "395i 159 231 315 364 454 516 548 603 845 921 1307 1407 3013 3095", "structure_Å": "C1 0.00 0.00 1.14; C2 -1.97 0.29 1.50; C3 -2.50 1.24 2.37; H4 -1.86 1.99 2.84; H5 -3.42 1.00 2.90; Ru(s) -1.49 -0.94 0.10; Ru(s) 1.34 -0.91 0.09; Ru(s) -0.07 1.59 0.06; Ru(s) -2.83 1.54 0.11"}}, "run_times": ["a search for a fragment's poses with the learned potential PET-MAD (69 atoms): 157 s on 16 vCPUs (AMD EPYC).", "a search for a step's saddles with the learned potential PET-MAD (69 atoms): 444 s on 16 vCPUs (AMD EPYC).", "rev-vdW-DF2 search for a saddle and its ends in our DFT code, with the learned potential PET-MAD choosing the steps (69 atoms): 468 s on 16 vCPUs (AMD EPYC).", "rev-vdW-DF2 relaxation of a slab in our DFT code (64 atoms): 29 s on 16 vCPUs (AMD EPYC).", "rev-vdW-DF2 single point on a slab in our DFT code, with a search for lower electronic states, 3 runs (64 to 69 atoms): 16 to 310 s each on 16 vCPUs (AMD EPYC).", "r²SCAN+rVV10 single point on a slab in our DFT code, with a search for lower electronic states, 2 runs (64 to 69 atoms): 130 to 163 s each on 16 vCPUs (AMD EPYC).", "optB88-vdW single point on a slab in our DFT code, with a search for lower electronic states, 2 runs (64 to 69 atoms): 32 to 40 s each on 16 vCPUs (AMD EPYC).", "RPBE single point on a slab in our DFT code, with a search for lower electronic states, 2 runs (64 to 69 atoms): 24 to 34 s each on 16 vCPUs (AMD EPYC).", "rev-vdW-DF2 force constants of an adsorbate by finite differences in our DFT code (69 atoms): 341 s on 16 vCPUs (AMD EPYC)."]}